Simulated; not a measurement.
{"formula": "Y2ScNi", "space_group": "Pnma", "property": "relaxed structure and formation energy", "method": {"name": "r²SCAN", "program": "dft", "known_error": "On alloys and other crystals with few anions or none in our tests, it missed measured formation enthalpies by 0.05 eV per atom and volumes by 1.5% on average. Its competing phases and elements may have used any of our builds. Put on one zero, their energies agreed within 0.13 meV per atom in nine of ten, but about one magnetic run in fifty ended in another state."}, "notes": ["A learned potential took the relaxation's first steps, and DFT finished it. No distortion of lower symmetry was looked for, except any that an order of spins or orbitals brings, so the crystal may be unstable against one.", "The hull is built from a list of measured and predicted phases of these elements, in the same method. Most of those were relaxed by a learned potential and then loosely by DFT, which in a few left the potential's cell as it was.", "In our tests the cohesive energies of 22 transition metals missed by 0.4 eV per atom on average, and a compound carries its elements' errors in proportion.", "The states at the Fermi level are averaged over about 0.1 eV.", "The formation energy is relative to hcp Y (ferromagnetic in r²SCAN, unlike the real metal; the moments lower that metal by about 40 meV per Y atom), hcp Sc (ferromagnetic in r²SCAN, unlike the real metal; the moments lower that metal by about 40 meV per Sc atom) and ferromagnetic fcc Ni.", "Our list of phases has no other structure of this formula, so none was compared."], "structure": {"cell": {"a": 6.675, "b": 9.362, "c": 6.257}, "sites": [["Y", "8d", 0.1869, 0.0658, 0.1846], ["Sc", "4c", 0.0445, 0.25, 0.6421], ["Ni", "4c", 0.3973, 0.25, 0.4798]], "relaxed_in": "r²SCAN", "before_relaxation": {"source": "a calculated one from the Alexandria database", "space_group": "Pnma", "cell": {"a": 6.7, "b": 9.278, "c": 6.291}, "sites": [["Y", "8d", 0.1862, 0.0634, 0.1831], ["Sc", "4c", 0.0393, 0.25, 0.6367], ["Ni", "4c", 0.3964, 0.25, 0.4789]]}}, "values": {"formation_energy_eV_per_atom": -0.197, "energy_above_hull_meV_per_atom": 35, "cohesive_energy_eV_per_atom": 4.43, "band_gap_eV": 0.0, "states_at_fermi_level_per_eV_per_atom": 1.11, "unenhanced_sommerfeld_coefficient_mJ_per_K2_per_mol_of_atoms": 2.61, "density_g_per_cm3": 4.78, "volume_Å3_per_atom": 24.44, "magnetic_order": "none", "dimensions_of_bonding": 3, "is_polar": false, "nearest_neighbours_Å": {"Sc–Ni": 2.56, "Y–Ni": 2.79}, "neighbours": {"Y": "3 Ni (1 at 2.79, 1 at 2.89 and 1 at 3.27 Å, the nearest two 102° apart), 6 Y at 3.44 to 3.62 Å and 4 Sc (2 at 3.47, 1 at 3.51 and 1 at 3.58 Å)", "Sc": "2 Ni at 2.56 Å (136° apart), 8 Y (4 at 3.47, 2 at 3.51 and 2 at 3.58 Å) and 2 Sc at 3.60 Å", "Ni": "2 Sc at 2.56 Å and 6 Y (2 at 2.79, 2 at 2.89 and 2 at 3.27 Å)"}, "lowest_mixture_of_other_formulas": [{"formula": "ScNi", "space_group": "Pm-3m", "share_of_atoms": 0.5, "formation_energy_eV_per_atom": -0.466, "structure_is_from": "the Materials Project"}, {"formula": "Y", "share_of_atoms": 0.5}], "energy_above_that_mixture_meV_per_atom": 35}, "notes_on_the_results": {"notes": ["The relaxed crystal is itself among the listed phases, one from Alexandria.", "No lower state came from starting with parallel or opposed spins."]}, "run_times": {"relaxation_and_ground_state": ["The learned potential PET-OMat, first guess at the structure, which DFT may not use (16 atoms): 7 s on 4 vCPUs (Intel Xeon).", "r²SCAN single point, 2 runs (16 atoms): 30 s (240 k-points) and 49 s (24 k-points, spin-polarised) on 4 vCPUs (Intel Xeon).", "r²SCAN relaxation (16 atoms, 96 k-points, 5 steps): 53 s on 4 vCPUs (Intel Xeon Platinum 8488C).", "r²SCAN single point, 14 runs (spin-polarised, light settings): from 20 s (16 atoms, 120 k-points) to 48 s (32 atoms, 60 k-points) on 16 vCPUs (AMD EPYC), summing to 7.8 min.", "r²SCAN single point, 2 runs (16 atoms, light settings): 21 s (120 k-points) and 21 s (144 k-points) on 4 vCPUs (AMD EPYC).", "r²SCAN single point with band energies (16 atoms, 120 k-points, bands at 126 k-points): 47 s on 4 vCPUs (Intel Xeon 6975P-C).", "Together these used 2.3 vCPU-hours."]}}